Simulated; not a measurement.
{"what": "The passage of one Pt atom through monolayer InSe with one Se vacancy in the upper face.", "series": ["Metals through monolayer InSe with one Se vacancy in the upper face (the metal changes)", "Pt through openings in monolayer InSe (the opening changes)", "Pt through sheets with one chalcogen vacancy in the upper face (the sheet changes)"], "method": "Plane-wave PAW DFT in our DFT code, with a smooth cutoff about 570 eV, Gaussian smearing of 0.01 eV, a dipole correction and a search for lower electronic states at each minimum and top. Structures, and every value that names no other method, are from r²SCAN+rVV10 on Γ alone, at its own lattice constant. The values of HSE06+rVV10, rev-vdW-DF2, RPBE are single points at those structures, and not their own minima or saddles. HSE06's rVV10 has our DFT code's own fitted damping. RPBE has no dispersion. Each value under energies includes the change that r²SCAN+rVV10 gave on a Γ-centred 3×3 k-mesh. The periodic cell is neutral, with one guest, and the sheet free-standing, with no substrate, metal film or field. Energies are static, with no zero-point or thermal terms, and with collinear spin and no spin–orbit coupling.", "search": "The learned potential PET-MAD-S 1.6 proposed the structures: it dropped the atom on up to ten spots of each face (or of one, where they're alike) and put it at 16 random places in the sheet, all within 2.9 Å of the defect's middle, and relaxed 3 ways through, of which 2 had their minima relaxed in DFT. The minima and tops given here were then relaxed in r²SCAN+rVV10, with every atom free and the cell fixed, the tops by a climbing elastic band. The atom was also dropped into the widest channel in r²SCAN+rVV10 itself. The path is the lowest over all those hops, which may be joined through copies by symmetry. Hops that looked far lower than the highest weren't climbed. No path was tried on which the atom stays behind in place of one of the sheet's, so a lower route may exist.", "lab_check": "The barriers are unchecked, as we found no measured one for a metal's passage through a known opening. Against related measurements, mostly on supported sheets or bulk crystals, r²SCAN+rVV10 missed two of our marks. Taking a top under the free atom's energy plus 0.3 eV as passable, it gave 4 of 5 reported outcomes (3 of them inferred with DFT's help), but not the only one that was blocked, Au at bilayer silica. For K on graphene it gave a binding 46% (0.46 eV) stronger, and a height just over 7% lower, than those on graphite, against marks of 25% and 7%. It met our marks on 6 bond lengths in graphene's holes (1.2% off on average; 4 are EXAFS fits of N-doped carbon powders) and on adatoms' sites and magnetism (5 of 6 right, but not Co's site).", "known_errors": "The search can miss a lower path or minimum. A second one, with other random starts and twice the effort, moved 5 of 58 random cases' barriers by over 0.1 eV: one down by 0.4 eV (53%), and four up by 8 to 14%. Another learned potential led DFT to a barrier over 0.1 eV lower in 2 of 27 (by 4 to 5%), and to such a deeper minimum in 1 of 28 (by 7% of its binding). Cells about twice as large moved 10 barriers by 0.05 eV on average (1.5% of their mean, but 45% of the smallest), and their binding energies by up to 7%, though the cases that depend most on the k-mesh weren't among them. In 4 cases VASP, on the same structures, differed by up to 0.02 eV in the barrier (at most 8%) and up to 0.13 eV in the binding energy (29% of that one).", "definitions": "A minimum counts if the guest has pulled none of the sheet's atoms from its place and lies within 3.7 Å of the defect's axis, or else only where no other was found. A landing is the lowest such one that an atom dropped from that side relaxed into, which can lie within the sheet, or at which the proposed paths stopped at over 3.2 Å from the middle on that side, if the way from there has the same top. A barrier is the path's top over that landing, so it leaves out the energy to get away again afterwards. The binding energy is the free atom's and the empty sheet's, less that of the deepest minimum that counts, which needn't lie on the path. A height is over the sheet's middle plane, as that lies about the atom. The solid metal is fcc Pt. An atom is out of its place if it has lost over half of its bonds or, except at a landing, if the guest has taken its site. Such exchanges weren't searched for, and can lie much deeper.", "empty_sheet": {"cell": "In32Se31", "unstrained_lattice_constant_A": 4.007, "faces_are_alike": false, "widest_straight_channel_radius_to_the_nuclei_A": 2.16, "cell_moment_muB": {"r²SCAN+rVV10": 0.0, "HSE06+rVV10": 0.0, "rev-vdW-DF2": 0.0, "RPBE": 0.0}, "highest_filled_and_lowest_empty_level_from_the_upper_vacuum_eV": {"r²SCAN+rVV10": [-5.92, -4.2], "HSE06+rVV10": [-6.11, -4.07]}, "about": "This is the lowest form that was found from starts near the plain cut. One whose atoms have hopped to other sites could be lower.", "largest_move_as_the_opening_relaxed_A": 0.35}, "free_atom_moment_muB": {"r²SCAN+rVV10": 2.0, "HSE06+rVV10": 2.0, "rev-vdW-DF2": 2.0, "RPBE": 2.0}, "outcome": "A trap lies on the path, out of which the atom has to climb about 3.3 eV in r²SCAN+rVV10, more than the barrier from above. On the way from below the atom meets a trap, out of which it has to climb about 1.0 eV in r²SCAN+rVV10, more than the barrier from that side.", "energies": {"barrier_from_above_eV": {"r²SCAN+rVV10": 2.23, "HSE06+rVV10": 2.06, "rev-vdW-DF2": 1.94, "RPBE": 2.07}, "barrier_from_below_eV": {"r²SCAN+rVV10": 0.49, "HSE06+rVV10": 0.44, "rev-vdW-DF2": 0.48, "RPBE": 0.61}, "binding_energy_eV": {"r²SCAN+rVV10": 7.19, "HSE06+rVV10": 7.0, "rev-vdW-DF2": 6.73, "RPBE": 5.86}, "top_over_the_free_atom_eV": {"r²SCAN+rVV10": -3.9, "HSE06+rVV10": -3.69, "rev-vdW-DF2": -3.83, "RPBE": -2.77}, "top_over_the_deepest_minimum_eV": {"r²SCAN+rVV10": 3.29, "HSE06+rVV10": 3.31, "rev-vdW-DF2": 2.9, "RPBE": 3.08}, "deepest_minimum_over_the_solid_metal_eV": {"r²SCAN+rVV10": -1.08}, "top_over_the_solid_metal_eV": {"r²SCAN+rVV10": 2.21}}, "landing_from_above": {"nearest_neighbours_A": {"In": [2.59, 2.59, 2.59]}, "guest_hirshfeld_moment_muB": 0.0, "guest_bader_charge_e": -0.71, "largest_move_of_a_sheet_atom_A": 0.26, "cell_moment_muB": {"r²SCAN+rVV10": 0.0, "HSE06+rVV10": 0.0, "rev-vdW-DF2": 0.0, "RPBE": 0.0}, "highest_filled_and_lowest_empty_level_from_the_upper_vacuum_eV": {"r²SCAN+rVV10": [-6.21, -4.02], "HSE06+rVV10": [-6.46, -3.94]}}, "landing_from_below": {"nearest_neighbours_A": {"Se": [2.41, 2.43], "In": [2.54, 2.82, 2.89]}, "guest_hirshfeld_moment_muB": 0.0, "guest_bader_charge_e": -0.45, "sheet_bonds_opened": ["In–Se from 2.65 to 3.49 Å", "In–Se from 2.65 to 3.62 Å"], "largest_move_of_a_sheet_atom_A": 0.6, "cell_moment_muB": {"r²SCAN+rVV10": 0.0, "HSE06+rVV10": 0.0, "rev-vdW-DF2": 0.0, "RPBE": 0.0}, "highest_filled_and_lowest_empty_level_from_the_upper_vacuum_eV": {"r²SCAN+rVV10": [-5.81, -4.37], "HSE06+rVV10": [-6.18, -4.27]}}, "top_of_the_path": {"nearest_neighbours_A": {"Se": [2.55, 2.55], "In": [2.58, 2.58, 2.59]}, "guest_hirshfeld_moment_muB": 0.0, "guest_bader_charge_e": -0.51, "largest_move_of_a_sheet_atom_A": 0.47, "cell_moment_muB": {"r²SCAN+rVV10": 0.0, "HSE06+rVV10": 0.0, "rev-vdW-DF2": 0.0, "RPBE": 0.0}, "highest_filled_and_lowest_empty_level_from_the_upper_vacuum_eV": {"r²SCAN+rVV10": [-5.76, -4.28], "HSE06+rVV10": [-5.99, -4.16]}, "energy_of_bending_the_sheet_alone_eV": 1.01}, "structures": {"about": "Cartesian positions in Å, from r²SCAN+rVV10, of the guest and of 24 of the sheet's atoms about its way.", "cell": [[16.03, 0.0, 0.0], [-8.015, 13.882, 0.0], [0.0, 0.0, 19.0]], "empty": ["In -1.70 0.98 1.35", "In -1.94 1.12 -1.46", "Se 0.00 0.00 -2.88", "Se -1.94 3.34 2.62", "Se -2.00 3.47 -2.66", "In 0.00 -1.97 1.35", "In 0.00 -2.24 -1.46", "Se 1.92 -3.35 2.62", "Se 2.01 -3.47 -2.66", "In 1.70 0.98 1.35", "In 1.94 1.12 -1.46", "Se 3.86 0.01 2.62", "Se 4.01 0.00 -2.66", "Se 1.94 3.34 2.62", "Se 2.00 3.47 -2.66", "In -5.96 1.16 1.42", "In -6.00 1.16 -1.37", "Se -3.86 0.01 2.62", "Se -4.01 0.00 -2.66", "In -1.97 -5.74 1.42", "In -4.00 -2.31 1.38", "In -4.02 -2.32 -1.40", "Se -1.92 -3.35 2.62", "Se -2.01 -3.47 -2.66"], "landing_from_above": ["Pt 0.00 0.00 2.68", "In -1.92 1.11 1.34", "In -1.99 1.15 -1.44", "Se 0.00 0.00 -2.75", "Se -1.98 3.43 2.66", "Se -2.00 3.48 -2.68", "In 0.00 -2.22 1.34", "In 0.00 -2.30 -1.44", "Se 1.98 -3.43 2.66", "Se 2.01 -3.48 -2.68", "In 1.92 1.11 1.34", "In 1.99 1.15 -1.44", "Se 3.96 0.00 2.66", "Se 4.02 -0.01 -2.68", "Se 1.98 3.43 2.66", "Se 2.00 3.48 -2.68", "In -5.99 1.16 1.41", "In -6.00 1.16 -1.38", "Se -3.96 0.00 2.66", "Se -4.02 -0.01 -2.68", "In -2.00 -5.77 1.41", "In -4.00 -2.31 1.40", "In -4.01 -2.31 -1.39", "Se -1.98 -3.43 2.66", "Se -2.01 -3.48 -2.68"], "landing_from_below": ["Pt -2.03 -0.39 -2.71", "In -1.48 1.05 1.71", "In -1.91 1.52 -1.06", "Se 0.32 -0.07 -3.21", "Se -1.94 3.48 2.80", "Se -2.00 3.59 -2.67", "In -0.03 -2.31 1.14", "In -0.13 -2.21 -1.69", "Se 1.90 -3.38 2.59", "Se 1.99 -3.51 -2.65", "In 1.61 1.04 1.39", "In 1.88 1.11 -1.42", "Se 3.79 0.02 2.62", "Se 3.99 0.03 -2.62", "Se 1.94 3.39 2.64", "Se 1.96 3.49 -2.60", "In -5.86 1.14 1.41", "In -5.93 1.12 -1.38", "Se -3.78 -0.02 2.62", "Se -4.39 -0.13 -3.11", "In -1.99 -5.83 1.41", "In -3.96 -2.28 1.23", "In -3.92 -2.27 -1.57", "Se -1.95 -3.42 2.55", "Se -2.03 -3.70 -2.80"], "top_of_the_path": ["Pt -2.17 -1.24 -1.46", "In -1.63 0.97 1.24", "In -1.71 1.29 -1.65", "Se 0.24 0.14 -3.13", "Se -1.98 3.33 2.60", "Se -2.00 3.58 -2.73", "In 0.06 -1.91 1.28", "In 0.25 -2.11 -1.61", "Se 1.91 -3.40 2.64", "Se 2.08 -3.52 -2.72", "In 1.66 0.95 1.27", "In 2.03 1.17 -1.51", "Se 3.82 0.01 2.59", "Se 4.09 -0.01 -2.66", "Se 1.92 3.30 2.59", "Se 2.04 3.55 -2.67", "In -5.95 1.16 1.44", "In -5.95 1.16 -1.33", "Se -3.81 0.03 2.55", "Se -4.08 -0.08 -2.69", "In -1.97 -5.74 1.45", "In -4.09 -2.36 1.50", "In -4.41 -2.54 -1.25", "Se -1.88 -3.31 2.56", "Se -2.11 -3.48 -2.67"]}, "run_times": ["relaxation with r²SCAN+rVV10 in our DFT code (4 atoms): 9 s on 8 vCPUs (AMD EPYC).", "starting structures, relaxed by the learned potential PET-MAD-S 1.6 (63 atoms): 28 s on 4 vCPUs (AMD EPYC).", "r²SCAN+rVV10 relaxations in our DFT code, with searches for lower electronic states, 23 runs (63 to 64 atoms): 47 to 314 s each on 16 vCPUs (AMD EPYC).", "a search for resting places and paths, by the learned potential PET-MAD-S 1.6 (64 atoms): 428 s on 8 vCPUs (AMD EPYC).", "r²SCAN+rVV10 climbing elastic band in our DFT code, with a search for lower electronic states at its top, 2 runs (64 atoms): 483 to 548 s each on 16 vCPUs (AMD EPYC).", "single points in our DFT code, with searches for lower electronic states, by r²SCAN+rVV10, rev-vdW-DF2, RPBE, 6 runs (1 to 64 atoms): 229 to 591 s each on 16 vCPUs (AMD EPYC).", "HSE06+rVV10 single point in our DFT code, started from r²SCAN+rVV10's, with searches for lower electronic states, 6 runs (1 to 64 atoms): 27 to 45 s each on one H200.", "single points in our DFT code, with searches for lower electronic states, by r²SCAN+rVV10 (63 atoms): 55 s on 16 vCPUs (AMD EPYC).", "r²SCAN+rVV10 relaxation of the solid metal in our DFT code (1 atoms): 10 s on 8 vCPUs (AMD EPYC)."]}